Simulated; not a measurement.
{"formula": "Sc2(TeO3)3", "space_group": "P6_3/m", "property": "effective masses", "method": {"name": "r²SCAN without spin–orbit coupling or phonons, as the bare bands' conductivity masses, averaged over each edge's carriers at 300 K", "program": "The DFT code and BoltzTraP2 26.3.1", "known_error": "We have no test on bands as narrow as its holes', whose masses depend strongly on the functional, and whose real carriers often hop as small polarons, while in our tests the electrons' masses of 12 semiconductors were 8% off HSE06's."}, "notes": ["A carrier's mass is the harmonic mean over directions.", "The distance to the next band is the least at one k-point, among the states within 0.1 eV of the edge.", "Spin–orbit coupling on its heavy atoms can change the masses markedly.", "The remaining notes are on the crystal's structure and ground state.", "The gap in r²SCAN is typically 20 to 30% too narrow, by our tests."], "caution": "Some of these results are doubtful; see the notes after them.", "values": {"electron_mass_mₑ": 2.3, "electron_masses_by_direction_mₑ": {"in the ab plane": 3.3, "along c": 1.5}, "electron_density_of_states_mass_mₑ": 3.6, "effective_density_of_conduction_states_at_300_K_per_cm3": 1.7e+20, "conduction_bottom_at": "K", "distance_to_the_next_conduction_band_eV": 0.42, "hole_mass_mₑ": 8.3, "hole_masses_by_direction_mₑ": {"in the ab plane": 6.4, "along c": 20}, "hole_density_of_states_mass_mₑ": 16, "effective_density_of_valence_states_at_300_K_per_cm3": 1.6e+21, "valence_top_at": "H", "distance_to_the_next_valence_band_eV": 0.0}, "structure": {"cell": {"a": 8.428, "c": 7.689}, "sites": [["Sc", "4f", "1/3", "2/3", 0.0476], ["Te", "6h", 0.2913, 0.0242, 0.25], ["O", "6h", 0.1278, 0.5225, 0.25], ["O", "12i", 0.1791, 0.76, 0.5671]], "relaxed_in": "r²SCAN", "starting_structure": "a guess, made by putting other elements into another crystal's structure, and relaxing or resizing it with learned potentials"}, "ground_state": {"method": "r²SCAN", "program": "dft", "energy_above_hull_meV_per_atom": 14, "magnetic_order": "none"}, "notes_on_the_results": {"notes": ["Two bands meet at the valence top, to within 5 meV.", "HSE06 puts the valence top at K, so the holes' masses may differ from these.", "The remaining notes are on the crystal's structure and ground state.", "The crystal lies 14 meV per atom above another structure of this formula, one built by analogy with a form of In₂Te₃O₉, in space group Pnma.", "Another structure of this formula, a measured one (COD 4338818) in space group P2_1/c, lies 7 meV per atom below the crystal."]}, "run_times": {"this_property": ["r²SCAN single point with band energies, 5 runs (28 atoms, 3×3×3 k-mesh): from 6 s (bands at 20 k-points) to 88 s (bands at 320 k-points) on 16 vCPUs, summing to 2.9 min.", "r²SCAN single point with band energies (28 atoms, 3×3×3 k-mesh, bands at 1 k-point): 9 s on 4 vCPUs (Intel Xeon).", "BoltzTraP2, band interpolation and Boltzmann transport (28 atoms, 13 bands, 205 irreducible k-points): 5 s on 4 vCPUs (AMD EPYC).", "Together these used 48 vCPU-minutes."]}}